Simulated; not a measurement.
{"material": "amorphous B₅₈Si₄₂ oxynitride with 28% N", "family": "silicate glasses and oxynitrides", "design": {"base": "B", "second": "Si", "second_percent": 42, "third": null, "third_percent": 0, "fourth": null, "fourth_percent": 0, "nitrogen": 28}, "nominal_atomic_percent": {"B": 23.2, "N": 16.8, "O": 43.2, "Si": 16.8}, "method": "One cell of this glass, which learned potentials quenched from the melt and DFT then relaxed. One cell's values scatter about the glass's. Springs kept the hot anions from pairing. So fast a quench leaves more disorder than a real glass has, and the composition may really crystallise or unmix. VASP then calculated the cells in r²SCAN+rVV10 at one k-point, without spin. A cell counts as relaxed if no force is over 0.15 eV/Å. A learned potential proposes how the ions follow a strain or a field, and directions in which it slides are pinned. That can leave one cell's modulus a fifth too high. The moduli are Voigt's averages, an upper bound. Neighbours are counted within 1.32 times the cation's usual distance to its three nearest anions, and their means are over the cations. The mean bond length averages each kind of bond's median. The formation energy is from the elements' crystals and molecules, whose runs had their own cutoff and k-meshes, with no correction. The electrons' responses are plain r²SCAN's. The spectrum is of independent electrons on a finer mesh, with the empty bands raised by HSE06's shift. Tauc's line is fitted where α is 30,000 to 200,000 per cm, and no gap is given where it ends well below the cells' lowest transitions. The index is at 633 nm, from ε∞ in a finite field, with that spectrum's dispersion.", "check_against_measurements": {"summary": "Against measurements on dense films and bulk glasses of oxides and oxynitrides, this method's mean error, and its root-mean-square error in a change, were: density 1% low and 5% (45 cases); Young's modulus 18% low and 21% (29 cases); index 1% high and 3% (34 cases); dielectric constant κ 3% low and 37% (76 cases); Tauc gap 13% low and 23% (31 cases, and 1 with no value). Over amorphous materials of all sorts, they were 1% high and 2% for 50 bond lengths, and 1% high and 13% for 53 coordination numbers. No formation energy or thermal conductivity was compared.", "properties": {"density": {"bar": "met", "least_change_taken_as_resolved": "12%"}, "Young's modulus": {"bar": "missed, with an error in a change of 21% (23% among films), against a bar of 11% and 64% for predicting no change", "least_change_taken_as_resolved": "26%"}, "refractive index": {"bar": "missed, with an error in a change of 4.1% among films, against a bar of 3.5% and 19% for predicting no change", "least_change_taken_as_resolved": "7%"}, "dielectric constant κ": {"bar": "missed, with an error in a change of 37% (45% among films), against a bar of 15% and 90% for predicting no change", "least_change_taken_as_resolved": "57%"}, "Tauc gap": {"bar": "missed, with an error in a change of 23%, against a bar of 9% and 39% for predicting no change", "least_change_taken_as_resolved": "26%"}, "mean bond length": {"bar": "missed, with an error in a change of 2.7% among films, against a bar of 2% and 22% for predicting no change", "least_change_taken_as_resolved": "4%"}, "mean coordination number": {"bar": "missed, with an error in a change of 13% (15% among films), against a bar of 10% and 69% for predicting no change", "least_change_taken_as_resolved": "17%"}}}, "atoms_in_the_cell": {"B": 23, "N": 17, "O": 43, "Si": 17}, "density_g_per_cm3": 2.236, "youngs_modulus_gpa": 79.767, "mean_coordination": 3.375, "mean_bond_length_angstrom": 1.532, "formation_energy_ev_per_atom": -2.145, "bulk_modulus_gpa": 53.573, "shear_modulus_gpa": 31.86, "failures": [], "structure_from_the_learned_potential": {"cubic_cell_side_angstrom": 10.717, "positions_angstrom": {"B": [[3.23, 0.058, 7.707], [8.908, 5.411, 1.054], [10.436, 9.753, 10.578], [4.022, 2.501, 2.987], [2.23, 9.135, 5.773], [5.27, 3.655, 1.299], [9.818, 7.15, 2.491], [8.097, 7.814, 0.915], [1.224, 3.361, 6.579], [7.353, 7.609, 6.102], [1.051, 1.138, 6.971], [6.698, 1.976, 0.434], [7.885, 6.201, 9.646], [4.014, 5.014, 10.449], [0.141, 2.142, 3.117], [10.199, 4.385, 2.139], [8.034, 10.295, 0.238], [6.756, 5.538, 4.858], [0.359, 8.796, 4.074], [3.554, 9.079, 9.607], [7.926, 3.51, 4.62], [7.491, 1.293, 5.398], [2.841, 7.056, 0.278]], "N": [[0.376, 3.607, 2.952], [9.387, 3.984, 0.955], [6.456, 2.529, 8.451], [8.027, 4.853, 4.943], [8.531, 0.302, 5.746], [9.693, 5.765, 2.213], [6.361, 6.758, 5.531], [0.166, 7.652, 3.264], [9.344, 10.57, 0.067], [8.101, 6.409, 0.362], [1.714, 4.437, 7.466], [7.33, 9.012, 0.469], [7.748, 2.275, 4.399], [2.067, 3.413, 5.394], [7.167, 0.85, 10.686], [6.295, 3.277, 0.346], [1.4, 8.316, 5.071]], "O": [[3.857, 1.197, 3.377], [3.111, 9.831, 6.304], [5.202, 2.817, 2.36], [2.776, 8.232, 10.356], [10.667, 4.547, 9.53], [8.453, 7.066, 8.769], [4.902, 9.164, 9.908], [3.065, 3.439, 3.003], [2.94, 9.798, 8.675], [2.768, 0.985, 1.066], [0.434, 1.191, 2.222], [6.283, 1.323, 6.061], [2.058, 5.64, 3.842], [2.768, 6.999, 1.65], [4.494, 0.672, 7.746], [4.083, 7.384, 3.977], [10.707, 5.807, 5.199], [7.123, 8.842, 6.617], [5.625, 5.065, 4.208], [9.568, 9.12, 7.615], [7.201, 5.126, 9.147], [3.146, 9.454, 2.665], [5.143, 7.99, 1.627], [7.746, 0.159, 8.246], [3.77, 5.707, 6.036], [0.288, 6.82, 8.134], [4.401, 4.661, 1.009], [4.396, 3.24, 6.841], [10.4, 8.448, 10.054], [2.203, 1.052, 7.619], [8.89, 8.032, 2.0], [0.512, 0.116, 6.236], [10.425, 1.791, 4.35], [8.656, 7.138, 6.041], [8.99, 2.47, 9.345], [0.651, 2.262, 10.594], [3.035, 5.918, 10.244], [10.362, 9.911, 4.034], [0.376, 2.361, 6.943], [5.13, 10.555, 1.41], [4.663, 4.498, 9.353], [9.668, 4.817, 7.197], [0.974, 10.238, 0.165]], "Si": [[6.179, 3.903, 9.409], [9.259, 5.647, 5.88], [3.77, 7.953, 2.492], [3.163, 4.26, 6.496], [9.873, 7.893, 8.648], [8.263, 9.924, 7.06], [4.794, 6.321, 4.942], [5.339, 1.927, 7.236], [0.304, 5.186, 8.103], [5.647, 9.192, 0.631], [1.15, 1.0, 0.768], [10.099, 0.396, 5.086], [3.709, 0.169, 2.119], [1.021, 6.729, 4.387], [7.72, 1.499, 9.099], [10.093, 3.228, 10.29], [1.816, 4.02, 3.827]]}}, "structure_relaxed_by_dft": {"cubic_cell_side_angstrom": 10.706, "positions_angstrom": {"B": [[3.222, 0.062, 7.698], [8.896, 5.401, 1.057], [10.424, 9.747, 10.581], [4.041, 2.486, 2.986], [2.234, 9.134, 5.766], [5.279, 3.673, 1.295], [9.839, 7.149, 2.47], [8.095, 7.808, 0.917], [1.209, 3.361, 6.586], [7.336, 7.598, 6.104], [1.038, 1.14, 6.969], [6.697, 1.999, 0.491], [7.884, 6.199, 9.637], [3.999, 5.012, 10.44], [0.15, 2.146, 3.112], [10.202, 4.382, 2.139], [8.033, 10.292, 0.263], [6.742, 5.516, 4.853], [0.371, 8.789, 4.049], [3.54, 9.061, 9.59], [7.92, 3.499, 4.591], [7.474, 1.3, 5.381], [2.807, 7.037, 0.28]], "N": [[0.391, 3.607, 2.953], [9.369, 3.959, 0.972], [6.44, 2.521, 8.452], [8.019, 4.844, 4.92], [8.516, 0.311, 5.745], [9.7, 5.764, 2.203], [6.348, 6.737, 5.535], [0.216, 7.648, 3.225], [9.341, 10.568, 0.1], [8.091, 6.405, 0.362], [1.708, 4.434, 7.482], [7.323, 9.004, 0.471], [7.728, 2.264, 4.366], [2.058, 3.412, 5.407], [7.153, 0.871, 0.004], [6.312, 3.308, 0.353], [1.405, 8.308, 5.07]], "O": [[3.868, 1.179, 3.372], [3.115, 9.853, 6.277], [5.22, 2.798, 2.341], [2.771, 8.213, 10.348], [10.624, 4.553, 9.525], [8.452, 7.069, 8.76], [4.891, 9.141, 9.889], [3.093, 3.43, 3.026], [2.929, 9.769, 8.646], [2.784, 0.996, 1.055], [0.457, 1.195, 2.218], [6.271, 1.339, 6.05], [2.084, 5.627, 3.85], [2.742, 6.981, 1.655], [4.487, 0.674, 7.744], [4.083, 7.387, 3.976], [10.692, 5.807, 5.162], [7.103, 8.831, 6.626], [5.599, 5.054, 4.197], [9.56, 9.122, 7.595], [7.2, 5.127, 9.124], [3.134, 9.439, 2.647], [5.125, 7.954, 1.604], [7.723, 0.152, 8.257], [3.764, 5.713, 6.051], [0.294, 6.822, 8.119], [4.391, 4.665, 1.013], [4.393, 3.249, 6.84], [10.389, 8.451, 10.035], [2.192, 1.055, 7.622], [8.9, 8.031, 1.992], [0.511, 0.12, 6.221], [10.411, 1.783, 4.341], [8.644, 7.128, 6.031], [8.975, 2.462, 9.334], [0.657, 2.269, 10.574], [2.993, 5.893, 10.235], [10.34, 9.891, 4.026], [0.358, 2.363, 6.95], [5.131, 10.523, 1.407], [4.662, 4.505, 9.347], [9.668, 4.814, 7.176], [0.983, 10.233, 0.163]], "Si": [[6.181, 3.906, 9.401], [9.252, 5.64, 5.856], [3.759, 7.935, 2.483], [3.153, 4.266, 6.511], [9.867, 7.897, 8.628], [8.242, 9.924, 7.056], [4.785, 6.318, 4.946], [5.33, 1.931, 7.232], [0.305, 5.187, 8.102], [5.643, 9.166, 0.621], [1.163, 1.008, 0.762], [10.078, 0.39, 5.074], [3.71, 0.161, 2.109], [1.042, 6.727, 4.372], [7.695, 1.492, 9.114], [10.072, 3.222, 10.284], [1.829, 4.006, 3.836]]}}, "run_times": ["melt and quench on the learned potential PET-MAD-S 1.6 (with VASP's single points, to correct its pressure), 6 runs (100 atoms): 7,195 to 9,076 s each on 4 vCPUs (AMD EPYC).", "r²SCAN+rVV10 relaxation in VASP, 6 runs (100 atoms): 307 to 617 s each on 16 vCPUs (AMD EPYC, Intel Xeon).", "r²SCAN response to a field in VASP, 4 runs (100 atoms): 978 to 1,528 s each on 16 vCPUs (AMD EPYC, Intel Xeon).", "r²SCAN+rVV10 force constants in VASP, 4 runs (100 atoms): 411 to 1,035 s each on 16 vCPUs (AMD EPYC, Intel Xeon).", "r²SCAN+rVV10 elastic constants in VASP, 6 runs (100 atoms): 543 to 1,218 s each on 16 vCPUs (AMD EPYC, Intel Xeon).", "HSE06 levels in VASP, 4 runs (100 atoms): 118 to 184 s each on 16 vCPUs (AMD EPYC).", "r²SCAN optical spectrum in VASP, 4 runs (100 atoms): 421 to 679 s each on 16 vCPUs (AMD EPYC, Intel Xeon).", "r²SCAN response to a field in VASP (again, by damped steps, as the Born charges had missed their sum rule) (100 atoms): 1,214 s on 16 vCPUs (Intel Xeon)."]}